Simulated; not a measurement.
{"formula": "Ti6AsN4", "space_group": "Cmcm", "property": "band gap", "method": {"name": "HSE06, without phonons or spin–orbit coupling", "program": "dft", "known_error": "In our tests HSE06 closed several narrow gaps, of up to 0.3 eV, and an optical one of 0.75 eV. A zero can also be false where the real crystal has a lower symmetry."}, "notes": ["The calculation keeps the crystal's symmetry, so it could miss a gap that needs orbitals or charges to order, or atoms to pair."], "structure": {"cell": {"a": 3.133, "b": 10.061, "c": 15.702}, "sites": [["Ti", "4a", 0, 0, 0], ["Ti", "4c", 0, 0.1412, 0.25], ["Ti", "8f", 0, 0.2786, 0.5799], ["Ti", "8f", 0, 0.4607, 0.149], ["As", "4c", 0, 0.8348, 0.25], ["N", "8f", 0, 0.0902, 0.1221], ["N", "8f", 0, 0.3613, 0.0386]], "relaxed_in": "r²SCAN", "starting_structure": "a calculated one from the Alexandria database"}, "values": {"band_gap_eV": 0.0}, "ground_state": {"method": "r²SCAN", "program": "dft", "energy_above_hull_meV_per_atom": 49, "band_gap_eV": 0.0, "magnetic_order": "none"}, "run_times": {"this_property": ["HSE06 single point with band energies (22 atoms, 96 k-points, bands at 8 k-points): 78 s on 16 vCPUs (AMD EPYC).", "HSE06 single point (22 atoms, 96 k-points): 49 s on 16 vCPUs (AMD EPYC).", "Together these used 34 vCPU-minutes."]}}